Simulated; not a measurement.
{"formula": "La7GaCl12", "space_group": "R-3", "property": "relaxed structure and formation energy", "method": {"name": "r²SCAN+rVV10", "program": "dft"}, "notes": ["A learned potential took the relaxation's first steps, and DFT finished it. No distortion of lower symmetry was looked for, except any that an order of spins or orbitals brings, so the crystal may be unstable against one.", "The hull is built from a list of measured and predicted phases of these elements, in the same method. Most of those were relaxed by a learned potential and then loosely by DFT, which in a few left the potential's cell as it was.", "A label such as La1 counts that element's sites, in the structure's order.", "The formation energy is relative to double hcp La, α-Ga and Cl₂ molecules.", "Our list of phases has no other structure of this formula, so none was compared.", "Its gap is called direct or indirect in the zone of the magnetic cell, which is twice as large as the crystal's primitive cell and folds its bands.", "r²SCAN+rVV10 can choose the wrong magnetic order, or give one to a crystal that really has none."], "caution": "Some of these results are doubtful; see the notes after them.", "values": {"formation_energy_eV_per_atom": -2.328, "energy_above_hull_meV_per_atom": 69, "cohesive_energy_eV_per_atom": 4.75, "band_gap_eV": 0.16, "gap_is_direct": false, "least_direct_gap_eV": 0.2, "density_g_per_cm3": 3.99, "volume_Å3_per_atom": 30.55, "magnetic_order": "antiferromagnetic", "kind_of_order_is_decided_in_this_method": true, "net_moment_μB_per_formula_unit": 0.0, "dimensions_of_bonding": 3, "is_polar": false, "nearest_neighbours_Å": {"La–Cl": 2.88, "La–Ga": 2.98}, "neighbours": {"La1": "6 Cl at 2.97 Å and 6 La at 3.60 Å [LaCl₆ octahedron, angles 78 to 102°]", "La2": "5 Cl at 2.88 to 2.94 Å, 1 Ga at 2.98 Å and 1 La at 3.60 Å", "Ga": "6 La at 2.98 Å [octahedron]", "Cl1": "3 La (1 at 2.88 and 2 at 2.94 Å)", "Cl2": "3 La (1 at 2.89, 1 at 2.90 and 1 at 2.97 Å)"}, "lowest_mixture_of_other_formulas": [{"formula": "LaCl3", "space_group": "P6_3/m", "share_of_atoms": 0.5, "formation_energy_eV_per_atom": -2.871, "structure_is_from": "the Materials Project"}, {"formula": "La3GaCl3", "space_group": "Pm-3m", "share_of_atoms": 0.35, "formation_energy_eV_per_atom": -1.912, "structure_is_by_analogy": true}, {"formula": "LaCl", "space_group": "P6_3/mmc", "share_of_atoms": 0.15, "formation_energy_eV_per_atom": -1.954, "structure_is_by_analogy": true}], "energy_above_that_mixture_meV_per_atom": 69}, "structure": {"cell": {"a": 15.36, "c": 8.97}, "sites": [["La", "3a", 0, 0, 0], ["La", "18f", 0.0368, 0.1703, 0.3012], ["Ga", "3b", 0, 0, 0.5], ["Cl", "18f", 0.0389, 0.5806, 0.1635], ["Cl", "18f", 0.0419, 0.1908, 0.8534]], "relaxed_in": "r²SCAN+rVV10", "before_relaxation": {"source": "a calculated one from the Alexandria database", "space_group": "R-3", "cell": {"a": 15.521, "c": 9.276}, "sites": [["La", "3a", 0, 0, 0], ["La", "18f", 0.0367, 0.17, 0.3092], ["Ga", "3b", 0, 0, 0.5], ["Cl", "18f", 0.0372, 0.5765, 0.1645], ["Cl", "18f", 0.0406, 0.1835, 0.8466]]}}, "notes_on_the_results": {"notes": ["Through its 6 Cl, La1 shares edges with 6 La. Through its 5 Cl, La2 shares edges with 2 La, and corners with 6 La (La–Cl–La 91 to 161°). That count leaves out Ga.", "In r²SCAN+rVV10, a gap as narrow as this crystal's is often half the real one, or less."], "on_the_method": {"known_error": "On compounds with a large volume per atom in our tests, it missed measured formation enthalpies by 0.06 eV per atom and volumes by 1.7% on average. Its competing phases and elements may have used any of our builds. Put on one zero, their energies agreed within 0.13 meV per atom in nine of ten, but about one magnetic run in fifty ended in another state."}}, "run_times": {"relaxation_and_ground_state": ["The learned potential PET-MAD, first guess at the structure, which DFT may not use (20 atoms): 16 s on 4 vCPUs (AMD EPYC).", "r²SCAN+rVV10 single point, 9 runs (spin-polarised): from 8 s (20 atoms, 32 k-points, light settings) to 5.4 min (40 atoms, 108 k-points) on 16 vCPUs, summing to 9.3 min.", "r²SCAN+rVV10 single point (20 atoms, 32 k-points, light settings): 27 s on 4 vCPUs (Intel Xeon).", "r²SCAN+rVV10 relaxation, 3 runs (20 atoms, spin-polarised): from 26 s (32 k-points, 4 steps) to 70 s (28 k-points, 8 steps) on 16 vCPUs (Intel Xeon), summing to 2.3 min.", "r²SCAN+rVV10 single point with band energies, 3 runs (40 atoms, 108 k-points, spin-polarised): from 1.8 min (bands at 15 k-points) to 8.9 min (bands at 87 k-points) on 16 vCPUs, summing to 19 min.", "Together these used 8.2 vCPU-hours."]}}